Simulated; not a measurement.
{"title": "HF turning SH into H₂S, on bare zinc-blende ZnS(110) (after 1 HF)", "sort": "an anion's removal by an acid", "process": "chemical etching, by neutral molecules or atoms in a vacuum, with no ions, light or solvent", "equation": "*Zn + *SH + HF(g) → *Zn–F + H₂S(g)", "notation": "A star marks an atom that is bound to the rest of the solid, a dot a dangling bond, and (g) one molecule or atom in the gas. A cation is written with every halogen that touches it, shared ones included, and without its other anions, so that isn't its valence.", "surface": "bare zinc-blende ZnS(110). The surface had already been through *Zn + *S + HF(g) → *Zn–F + *S–H. Each earlier step gave the lowest such product that a search found, whatever its barrier.", "molecules": ["HF, hydrogen fluoride"], "series": [{"series": "A molecule parts over two of the surface's atoms (the etchant: HX; the proton's relay: none; the surface: bare zinc-blende ZnS(110); the earlier steps: 1 × HX on one S; the atoms to which its halves are drawn: Zn and SH)", "what_changes": "the halogen X", "here": "F"}], "method": {"slab": "The slab was cut from the bulk crystal, with 5 atomic layers and a bare, relaxed back. The lowest 2 are held. For this record DFT relaxed all but the 24 held atoms of the slab's 62 (Zn₃₀HS₃₀F), in a periodic cell of 11.39 by 10.74 Å at 90° (1.22 nm²) that is 25 Å high. The cell's sides and the held atoms' places were set beforehand, with our DFT code, another plane-wave PAW code.", "dft": "Plane-wave PAW DFT in VASP 6.6.1, with a cutoff of 500 eV, a 2×2 mesh of k-points shifted from Γ by 0.5 and 0.5 of a step, Gaussian smearing of 0.01 eV and a dipole correction. Each gas is one molecule in a box, at the same cutoff. The PAW datasets are VASP's F_GW_new, H_GW, S_h and Zn_GW, whose projectors are applied in real space on slabs. Structures were converged on r²SCAN+rVV10's own forces, to 0.03 eV/Å unless a doubt says otherwise, by our optimiser, in which a learned potential only chooses the next point. A few later relaxations took BFGS steps instead. Each energy is then a single point from a fresh start, with its total moment held at a whole number. Where a closed shell on a slab had orbitals that polarise easily, or a narrow gap, a start with opposed moments was tried too, and a triplet if that won, if the gap was narrow or, in r²SCAN+rVV10, if one atom had filled and empty levels close together. A molecule with a small gap was tried at other total moments. Other methods began from r²SCAN+rVV10's moments, and on a slab kept an open shell's total. The lowest state is given, and that search can miss a lower one. The values in HSE06-D3(BJ), rev-vdW-DF2 and RPBE are such single points on r²SCAN+rVV10's structures, and not those methods' own minima or saddles. RPBE has no dispersion term, so can put a state that dispersion binds, as it does a large adsorbed molecule, far too high. Short launches in RPBE start each run, seed its spins, and print the charges of r²SCAN+rVV10's orbitals, which they then hold still. Their energies and forces, of which VASP can warn, aren't used. HSE06's exact exchange is on VASP's coarser grid (PRECFOCK = Fast), which by an estimate puts about 1% of such cases off by 0.02 to 0.05 eV, or over 10% of a small value.", "search": "Paths were searched with the potential PET-MAD (PET-MAD-S 1.6, learned from r²SCAN without spin), with D3(BJ) added. From 5 choices of reacting atoms it relaxed 110 poses with the bonds half made, tried to climb from 21 of them to saddles, and drove the bonds from 10 other starts, and found 6 paths, repeats included. The choices were of these sorts: over two bonded atoms; over two atoms that aren't bonded. 2 of the lowest paths were then tried in DFT. The record gives one that runs downhill from the gas if there is one, and otherwise the lowest, preferring those without side reactions. A lower path, or another reaction altogether, may exist. Any barrier between the gas and the path's start wasn't searched for in DFT. Beside those counts, a second search from 33 new starts, with another learned potential, offered DFT no further path. The lowest product was also sought by a second search, from new starts. DFT also relaxed an adsorbed form that an earlier search had met on this surface, for this step or another. That gave the adsorbed complex. DFT also relaxed another form of the surface before the step, which was built with the same rearrangement as in one of the step's products.", "zero_point_terms": "They are harmonic, from the vibrations of 18 atoms at and around the reacting bonds, with all the others held. DFT's are from central differences of 0.03 Å, which soften the turning of an X–H, so that a free H₂'s or HF's reads up to about 200i cm⁻¹. "}, "known_errors": ["This sort of step hasn't been checked against measurements. Where 17 saddles from the same search were set against experiments, mostly for small molecules on silicon and metals, r²SCAN+rVV10's energy from the gas was off by 0.38 eV on average (70% of their mean size), and too low in 16. These checks, and any counts of repeated searches, are from calculations in our DFT code, another code. The quickest 26 of 28 steps that were searched afresh in both codes had the same sort of outcome, though in one a search found only a part of the path. Their r²SCAN+rVV10 barriers and other energies differed by a mean 0.018 eV (under 2%), and by at most 0.05 eV but for two reaction energies (0.13 and 0.28 eV), whose searches probably found different products. The other 2 weren't compared.", "In a random 44 steps with a whole barrier, a harder search from another seed moved that by a mean 0.04 eV (3%), and lowered no highest saddle by over 0.05 eV, but in two it found only a barrier 0.3 or 0.5 eV (5 or 48%) higher. Of eight with a partial or stray path, it lowered one by 1.05 eV (75% of those barriers' mean). Of 11 with no barrier, it gave a saddle in one. ", "Energies are electronic ones, extrapolated to no smearing, with no zero-point, thermal or entropy terms and no spin–orbit coupling. They hold for this slab and coverage, and the slab's size wasn't varied for this case.", "A surface that earlier steps prepared may not be in its lowest form. "], "doubts": ["Some of these results are doubtful; see the notes after them."], "reacting_bonds": {"mechanism_searched": "The molecule's F goes to Zn. Its H goes to SH, which leaves as H₂S.", "site_and_mechanism": "over two atoms that aren't bonded", "bonds_to_form": ["Zn49–F63", "S55–H64"], "bonds_to_break": ["F63–H64"], "bonds_free_to_break_or_stay": ["S55–Zn40", "S55–Zn50", "S55–Zn52"]}, "outcome": "No saddle was found. The atoms were dragged into the product's bonding, and fell out of it when they were let go. So as far as it was followed, the step needs only the rise to the products apart. The rest of the way to the gas wasn't calculated. In the adsorbed complex H64 is shared between the acid's own F63 and the surface's F61, at 1.14 and 1.15 Å, and F63 is also bonded to Zn52. That counts as adsorption, by a strong hydrogen bond.", "values": [{"quantity": "rise with no saddle", "definition": "The energy of the products apart less that of the adsorbed complex. r²SCAN+rVV10 found no saddle on the way. The other methods didn't test for one. In r²SCAN+rVV10 its surface after the step lies 1.21 eV above the lowest product found, so a better way to the gas may need up to that much less.", "eV": {"r²SCAN+rVV10": 2.54, "HSE06-D3(BJ)": 2.68, "rev-vdW-DF2": 2.29, "RPBE": 1.53}, "agreement": "The slab's 3 methods with dispersion span 0.39 eV, or 15% of r²SCAN+rVV10's value."}, {"quantity": "adsorption energy", "definition": "The energy of the adsorbed complex less that of the reactants apart. It's negative where the gas binds, before it reacts. Only places near the reacting sites were searched.", "eV": {"r²SCAN+rVV10": -1.54, "HSE06-D3(BJ)": -1.43, "rev-vdW-DF2": -1.34, "RPBE": -0.93}, "agreement": "The slab's 3 methods with dispersion agree on the sign, and span 0.20 eV, or 13% of r²SCAN+rVV10's value. RPBE, without dispersion, has the same sign as r²SCAN+rVV10."}, {"quantity": "reaction energy"}, {"quantity": "reaction energy to the lowest product found"}, {"quantity": "reaction energy, from a lower form of the surface"}], "states": {"about": "All of these are r²SCAN+rVV10's, unless a key names another method. An atom's number is its place in the cell, and a bonded neighbour is any atom within about 1.3 times the sum of the covalent radii, which at a saddle can be a mere contact. Energies count from the surface before the step, with any arriving gas far away. Stiff vibrations are the harmonic ones above 1300 cm⁻¹, of the atoms around the reacting bonds alone. A slab's gap and edges are those of the whole thin slab at its k-points, surface states and underside included, so they aren't the material's own. Those points omit Γ, so they can overstate even the slab's gap, and serve only to compare states. Where a molecule has no bound empty level, its LUMO is a state of its box. The dipole is the whole cell's, and is positive where its positive end is on top. Bader's charges are from VASP's smooth valence density, in basins that critic2 found, and in tests lay up to 0.23 e from those of our DFT code (about 6% of Si's, and 10% of H's). ", "in_order": [{"state": "the surface before the step", "is": "a minimum", "lengths_Å": {"S55–Zn40": 2.38, "S55–Zn50": 2.58, "S55–Zn52": 2.31}, "stiff_vibrations_per_cm": [2659], "bonded_neighbours_Å": {"Zn40": "S43 2.30, S45 2.31, S34 2.32, S55 2.38", "Zn49": "S60 2.24, S56 2.24, S43 2.29", "Zn50": "F61 1.80, S59 2.26, S44 2.36, S55 2.58", "Zn52": "S57 2.20, S46 2.24, S55 2.31", "S55": "H62 1.34, Zn52 2.31, Zn40 2.38, Zn50 2.58"}, "bader_charges_e": {"Zn40": 0.93, "Zn49": 0.89, "Zn50": 1.09, "Zn52": 0.9, "S55": -0.42}, "gap_eV": {"r²SCAN+rVV10": 3.56, "HSE06-D3(BJ)": 4.29}, "band_edges_from_the_vacuum_eV": {"r²SCAN+rVV10": {"highest_filled": -6.8, "lowest_empty": -3.24}, "HSE06-D3(BJ)": {"highest_filled": -7.28, "lowest_empty": -2.99}}, "dipole_e_Å": -0.23}, {"state": "the arriving gas", "is": "a molecule of HF", "lengths_Å": {"F63–H64": 0.92}, "stiff_vibrations_per_cm": [4055], "bonded_neighbours_Å": {"F63": "H64 0.92", "H64": "F63 0.92"}, "bader_charges_e": {"F63": -0.77, "H64": 0.77}, "homo_lumo_gap_eV": {"r²SCAN+rVV10": 9.72, "HSE06-D3(BJ)": 10.73}}, {"state": "the adsorbed complex", "is": "a minimum off the path, the lowest that was found with the gas whole or only sharing its H, which may lie at another site", "energy_eV": -1.54, "lengths_Å": {"F63–H64": 1.14, "F63–Zn52": 1.97, "H64–F61": 1.15}, "bonded_neighbours_Å": {"Zn52": "F63 1.97, S57 2.26, S46 2.30, S55 2.41", "F61": "H64 1.15, Zn50 1.96", "F63": "H64 1.14, Zn52 1.97", "H64": "F63 1.14, F61 1.15"}, "bader_charges_e": {"Zn52": 1.05, "F61": -0.77, "F63": -0.77, "H64": 0.75, "sum over the atoms from the gas": -0.02}, "gap_eV": {"r²SCAN+rVV10": 3.61, "HSE06-D3(BJ)": 4.32}, "dipole_e_Å": -0.07, "other_bonds_since_the_reactants": "Zn52–F63 and F61–H64 formed"}, {"state": "the path's start", "is": "a minimum", "energy_eV": -0.68, "lengths_Å": {"Zn49–F63": 2.27, "S55–H64": 3.57, "F63–H64": 0.96, "S55–Zn40": 2.38, "S55–Zn50": 2.53, "S55–Zn52": 2.31}}, {"state": "the path's end", "is": "no minimum, but the point to which the atoms were dragged", "energy_eV": 0.79, "lengths_Å": {"Zn49–F63": 1.83, "S55–H64": 1.34, "F63–H64": 2.57, "S55–Zn40": 5.67, "S55–Zn50": 5.19, "S55–Zn52": 4.89}, "other_bonds_since_the_reactants": "Zn40–F61 and Zn52–F61 formed"}, {"state": "the surface after the step", "is": "a minimum", "lengths_Å": {"Zn49–F63": 1.83}, "bonded_neighbours_Å": {"Zn40": "F61 2.19, S43 2.25, S45 2.29, S34 2.31", "Zn49": "F63 1.83, S56 2.33, S60 2.33, S43 2.43", "Zn50": "F61 2.09, S59 2.21, S44 2.24", "Zn52": "F61 2.09, S57 2.21, S46 2.22", "F63": "Zn49 1.83"}, "bader_charges_e": {"Zn40": 1.0, "Zn49": 1.09, "Zn50": 1.02, "Zn52": 1.01, "F63": -0.77}, "gap_eV": {"r²SCAN+rVV10": 2.86, "HSE06-D3(BJ)": 3.69}, "band_edges_from_the_vacuum_eV": {"r²SCAN+rVV10": {"highest_filled": -6.7, "lowest_empty": -3.83}, "HSE06-D3(BJ)": {"highest_filled": -7.2, "lowest_empty": -3.51}}, "dipole_e_Å": -0.28, "other_bonds_since_the_reactants": "Zn40–F61 and Zn52–F61 formed"}, {"state": "the leaving gas", "is": "a molecule of H₂S", "lengths_Å": {"S55–H64": 1.34}, "stiff_vibrations_per_cm": [2691, 2705], "bonded_neighbours_Å": {"S55": "H62 1.34, H64 1.34", "H64": "S55 1.34"}, "bader_charges_e": {"S55": 0.12, "H64": -0.06}, "homo_lumo_gap_eV": {"r²SCAN+rVV10": 6.16, "HSE06-D3(BJ)": 6.45}}]}, "structures": {"about": "Positions in Å of the reacting groups and the atoms that hold them, with the vacuum along +z. The minima and saddles are r²SCAN+rVV10's. The slab is periodic in its plane, so two bonded atoms may be printed a cell apart.", "the path's start": "S34 5.69 4.04 9.90; Zn40 5.68 2.62 11.73; S43 3.79 1.33 11.78; S44 3.79 6.71 11.85; S45 7.61 1.35 11.82; S46 7.58 6.77 11.82; Zn49 3.74 -0.20 13.52; Zn50 3.59 5.50 13.84; Zn52 7.77 5.09 13.29; S55 5.69 4.11 13.59; S56 5.65 -1.36 13.91; S57 9.51 3.88 13.91; S59 1.95 3.90 13.84; S60 1.87 -1.42 13.88; F61 4.04 6.45 15.29; H62 5.86 3.29 14.64; F63 3.45 1.51 14.97; H64 2.87 2.24 14.72", "the surface after the step": "S34 5.70 4.04 9.90; Zn40 5.65 2.57 11.69; S43 3.79 1.32 11.80; S44 3.82 6.70 11.83; S45 7.58 1.36 11.89; S46 7.56 6.75 11.80; Zn49 3.86 0.00 13.84; Zn50 3.74 4.93 13.20; Zn52 7.66 4.99 13.15; S56 5.68 -1.46 13.89; S57 9.44 3.91 13.87; S59 1.93 3.86 13.89; S60 1.97 -1.37 13.90; F61 5.71 4.23 13.13; F63 4.17 1.51 14.83"}, "notes_on_the_results": {"doubts": ["Another proposed path, which might be lower, came to nothing in DFT. It reacted in another way first."]}, "run_times": ["search for the lowest product with the learned potential PET-MAD and D3(BJ), 2 runs (62 to 64 atoms): 116 to 121 s each on 16 vCPUs (AMD EPYC, Intel Xeon).", "r²SCAN+rVV10 relaxation in VASP, with the learned potential PET-MAD choosing the steps, 10 runs (60 to 64 atoms): 674 to 2,177 s each on 32 vCPUs (AMD EPYC, Intel Xeon).", "r²SCAN+rVV10 single point in VASP, after a rough start in RPBE, 15 runs (60 to 64 atoms): 419 to 951 s each on 32 vCPUs (AMD EPYC, Intel Xeon).", "r²SCAN+rVV10 relaxation of a molecule in VASP, with the learned potential PET-MAD choosing the steps, 2 runs (2 to 3 atoms): 112 to 119 s each on 8 vCPUs (AMD EPYC).", "r²SCAN+rVV10 single point of a molecule in VASP, after a rough start in RPBE, 2 runs (2 to 3 atoms): 94 to 128 s each on 8 vCPUs (AMD EPYC).", "relaxations with the learned potential PET-MAD and D3(BJ), 2 runs (61 to 62 atoms): 67 to 75 s each on 8 vCPUs (AMD EPYC).", "search for the step's paths with the learned potential PET-MAD and D3(BJ) (64 atoms): 1,216 s on 16 vCPUs (Intel Xeon).", "starts for a second search with the learned potential PET-MAD and D3(BJ) (64 atoms): 145 s on 8 vCPUs (AMD EPYC).", "searches for saddles and their ends with a learned potential, and not DFT (64 atoms): 35 s on one shared H100.", "r²SCAN+rVV10 search for saddles and their ends in VASP, with the learned potential PET-MAD choosing the steps (64 atoms): 30,720 s on 32 vCPUs (AMD EPYC).", "r²SCAN+rVV10 relaxation in VASP, by BFGS steps, 3 runs (62 to 64 atoms): 2,198 to 4,766 s each on 32 vCPUs (Intel Xeon).", "first guesses at the step's saddles with the learned potential PET-MAD and D3(BJ) (64 atoms): 180 s on 16 vCPUs (AMD EPYC).", "relaxations with a learned potential, and not DFT (61 atoms): 31 s on one shared H100.", "checks of the proposed structures with the learned potential PET-MAD and D3(BJ) (64 atoms): 21 s on 8 vCPUs (AMD EPYC).", "rev-vdW-DF2 single point in VASP, after a rough start in RPBE, 5 runs (61 to 64 atoms): 371 to 455 s each on 32 vCPUs (Intel Xeon).", "RPBE single point in VASP, after a rough start in RPBE, 5 runs (61 to 64 atoms): 302 to 408 s each on 32 vCPUs (AMD EPYC, Intel Xeon).", "HSE06-D3(BJ) single point in VASP, after a rough start in RPBE, 5 runs (61 to 64 atoms): 1,707 to 2,420 s each on 32 vCPUs (AMD EPYC, Intel Xeon).", "rev-vdW-DF2 single point of a molecule in VASP, after a rough start in RPBE, 2 runs (2 to 3 atoms): 32 to 34 s each on 8 vCPUs (AMD EPYC, Intel Xeon).", "RPBE single point of a molecule in VASP, after a rough start in RPBE, 2 runs (2 to 3 atoms): 14 to 20 s each on 8 vCPUs (AMD EPYC, Intel Xeon).", "HSE06-D3(BJ) single point of a molecule in VASP, after a rough start in RPBE, 2 runs (2 to 3 atoms): 19 to 30 s each on 8 vCPUs (AMD EPYC, Intel Xeon).", "r²SCAN+rVV10 force constants by finite differences in VASP, 2 runs (61 to 62 atoms): 18,476 to 19,543 s each on 32 vCPUs (AMD EPYC).", "r²SCAN+rVV10 force constants by finite differences in VASP, 2 runs (2 to 3 atoms): 263 to 360 s each on 8 vCPUs (AMD EPYC, Intel Xeon)."]}